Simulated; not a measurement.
{"formula": "LiCl", "space_group": "P6_3mc", "property": "second-order optical susceptibility", "method": {"name": "r²SCAN perturbation theory to third order, for the electrons at low frequency with the ions held", "program": "The DFT code, with our own scripts for the figures over directions", "known_error": "In our tests on 17 crystals with gaps over 1.5 eV in r²SCAN, a main entry was typically 15% from the one measured with infrared light and at worst 3 times it, in NaNO₂, and small entries were far rougher."}, "notes": ["The response has local fields but no excitons, and keeps r²SCAN's own gap, which is about 6.7 eV on its k-mesh, though a mesh can miss the band edges.", "d is half of χ⁽²⁾, in Voigt's notation with x along a and z along c. Symmetry, and Kleinman's at low frequency, gives the entries that aren't listed, and all change sign in the inverted crystal.", "A powder's d is Kurtz and Perry's root mean square over orientations, which ignores phase matching. The largest d is a size, without its sign.", "Miller's ratio is the powder's d over the cube of the mean linear susceptibility.", "The remaining notes are on the crystal's structure and ground state.", "The gap of a halide in r²SCAN is typically 25 to 35% too narrow, by our tests."], "values": {"powder_d_pm_per_V": 0.22, "largest_d_with_pump_and_harmonic_polarised_alike_pm_per_V": 0.52, "light_polarised_for_that_d": "along c", "d_pm_per_V": {"d33": -0.52, "d31": 0.12}, "refractive_indices_for_light_polarised": {"across c": 1.544, "along c": 1.552}, "miller_ratio_pm_per_V": 0.08}, "measured": ["Measured on LiCl (Fm-3m): refractive index 1.662 (at 589 nm, 298 K).", "Measured on LiCl (Fm-3m): refractive index 1.662 (at 589.3 nm, immersion method).", "Measured on LiCl (NaCl type, Fm-3m): refractive index 1.662 (at 589 nm, 291 K).", "Measured on LiCl (rocksalt, Fm-3m): refractive index 1.66 (single crystal)."], "structure": {"cell": {"a": 3.895, "c": 6.227}, "sites": [["Li", "2b", "1/3", "2/3", 0], ["Cl", "2b", "1/3", "2/3", 0.3811]], "relaxed_in": "r²SCAN", "starting_structure": "a calculated one from the Materials Cloud three-dimensional crystals database, as copied in the data set Massive Atomic Diversity"}, "ground_state": {"method": "r²SCAN", "program": "dft", "energy_above_hull_meV_per_atom": 0, "magnetic_order": "none"}, "run_times": {"this_property": ["r²SCAN DFPT Raman tensors and χ⁽²⁾ with their ground state (4 atoms, 48 k-points, 144-point k-mesh for the density and further k-points of its own for the field's response): 13 s on 16 vCPUs (AMD EPYC)."]}}